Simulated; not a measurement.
{"series": "Loss of SiCl3 from MMe2(SiCl3) as a radical, in the gas", "what_changes": "the central atom, M", "about": "These values are gathered from the members' own records, and the series may have further members that aren't given here. A pair of members is compared in the methods that have both. The methods disagree on it if two put it in opposite orders, each by more than any stated margin, and it's otherwise too close to tell if one is within that margin. Signs are counted likewise. A percentage is null where the mean size is within the margin. Agreement between methods doesn't show that they're right.", "quantities": [{"quantity": "the reaction's enthalpy at 298 K, in kJ/mol", "methods_and_checks": ["Single points, in Gaussian bases, on PBE0-D3(BJ) structures, with shared vibrational and spin–orbit terms. CCSD(T) is in a triple-zeta basis, with MP2's correction to quadruple zeta. A member may never have been made. The check that follows covers only the members that are marked as within it. On 36 measured main-group bond enthalpies (nearly all to H, halogens or alkyls, and none of them to Ga or In), ωB97M-V is off by a mean of 10 kJ/mol (3.1%), and passes the marks that were set beforehand."], "members": [{"member": "BMe2(SiCl3)", "ωB97M-V": 380.0, "PBE0-D3(BJ)": 358.9, "r²SCAN-D4": 340.9, "ωB97M(2)": 377.1, "CCSD(T)": 373.8}, {"member": "AlMe2(SiCl3)", "ωB97M-V": 316.7, "PBE0-D3(BJ)": 296.5, "r²SCAN-D4": 282.7, "ωB97M(2)": 311.9, "CCSD(T)": 311.0}, {"member": "GaMe2(SiCl3)", "ωB97M-V": 303.6, "PBE0-D3(BJ)": 292.9, "r²SCAN-D4": 279.8, "ωB97M(2)": 306.4, "CCSD(T)": 306.5}, {"member": "InMe2(SiCl3)", "ωB97M-V": 277.5, "PBE0-D3(BJ)": 263.8, "r²SCAN-D4": 247.2, "ωB97M(2)": 276.7, "CCSD(T)": 273.6}], "agreement": {"margin": 4.0, "all methods": {"on_each_member's_sign": {"agree": 4, "disagree": 0}, "on_each_pair's_order": {"agree": 5, "disagree": 0, "too_close_to_tell": 1}}, "PBE0-D3(BJ) against ωB97M-V": {"on_each_member's_sign": {"agree": 4, "disagree": 0}, "on_each_pair's_order": {"agree": 5, "disagree": 0, "too_close_to_tell": 1}, "mean_difference": -16.4, "mean_absolute_difference_as_percent_of_the_mean_size": 5.1, "mean_absolute_difference_in_changes_between_members_as_percent_of_their_mean_size": 11.8}, "r²SCAN-D4 against ωB97M-V": {"on_each_member's_sign": {"agree": 4, "disagree": 0}, "on_each_pair's_order": {"agree": 5, "disagree": 0, "too_close_to_tell": 1}, "mean_difference": -31.8, "mean_absolute_difference_as_percent_of_the_mean_size": 10.0, "mean_absolute_difference_in_changes_between_members_as_percent_of_their_mean_size": 15.5}, "ωB97M(2) against ωB97M-V": {"on_each_member's_sign": {"agree": 4, "disagree": 0}, "on_each_pair's_order": {"agree": 6, "disagree": 0}, "mean_difference": -1.43, "mean_absolute_difference_as_percent_of_the_mean_size": 0.9, "mean_absolute_difference_in_changes_between_members_as_percent_of_their_mean_size": 7.8}, "CCSD(T) against ωB97M-V": {"on_each_member's_sign": {"agree": 4, "disagree": 0}, "on_each_pair's_order": {"agree": 6, "disagree": 0}, "mean_difference": -3.22, "mean_absolute_difference_as_percent_of_the_mean_size": 1.5, "mean_absolute_difference_in_changes_between_members_as_percent_of_their_mean_size": 9.1}}}, {"quantity": "the length of the bond that breaks, in Å", "methods_and_checks": ["Relaxed in PBE0-D3(BJ), in the DFT code. On 33 measured gas-phase bond lengths, PBE0-D3(BJ) is off by a mean of 0.009 Å (0.5%), and passes the marks that were set beforehand."], "members": [{"member": "BMe2(SiCl3)", "PBE0-D3(BJ)": 2.021}, {"member": "AlMe2(SiCl3)", "PBE0-D3(BJ)": 2.465}, {"member": "GaMe2(SiCl3)", "PBE0-D3(BJ)": 2.42}, {"member": "InMe2(SiCl3)", "PBE0-D3(BJ)": 2.602}]}]}